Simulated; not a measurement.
{"formula": "ZnTi(SO4)3", "space_group": "R3c", "property": "relaxed structure and formation energy", "method": {"name": "r²SCAN", "program": "dft", "known_error": "On oxides and halides in our tests, it missed measured formation enthalpies by 0.07 eV per atom and volumes by 1% on average. Its competing phases and elements may have used any of our builds. Put on one zero, their energies agreed within 0.13 meV per atom in nine of ten, but about one magnetic run in fifty ended in another state."}, "notes": ["The hull is built from a list of measured and predicted phases of these elements, in the same method. Most of those were relaxed by a learned potential and then loosely by DFT, which in a few left the potential's cell as it was.", "In our tests the cohesive energies of 22 transition metals missed by 0.4 eV per atom on average, and a compound carries its elements' errors in proportion.", "A label such as O1 counts that element's sites, in the structure's order.", "Our list of phases has no other structure of this formula, so none was compared.", "The relaxed crystal is itself among the listed phases, one from the Materials Project.", "The gap in r²SCAN is typically 20 to 30% too narrow, by our tests."], "caution": "Some of these results are doubtful; see the notes after them.", "values": {"formation_energy_eV_per_atom": -1.78, "energy_above_hull_meV_per_atom": 0, "cohesive_energy_eV_per_atom": 4.67, "band_gap_eV": 2.86, "gap_is_direct": false, "least_direct_gap_eV": 2.9, "density_g_per_cm3": 2.89, "volume_Å3_per_atom": 13.55, "magnetic_order": "none", "dimensions_of_bonding": 3, "is_polar": true, "nearest_neighbours_Å": {"S–O": 1.44, "Ti–O": 1.93, "Zn–O": 2.06}, "neighbours": {"Zn": "6 O (3 at 2.06 and 3 at 2.07 Å)", "Ti": "6 O (3 at 1.93 and 3 at 1.96 Å) [TiO₆ octahedron]", "S": "4 O (1 at 1.44, 1 at 1.45 and 2 at 1.50 Å)", "O1 and O3": "1 S at 1.44 to 1.45 Å and 1 Zn at 2.06 to 2.07 Å (S–O–Zn 139 to 150°)", "O2 and O4": "1 S at 1.50 Å and 1 Ti at 1.93 to 1.96 Å (S–O–Ti 146 to 154°)"}, "lowest_mixture_of_other_formulas": [{"formula": "Ti(SO4)2", "space_group": "P-3", "share_of_atoms": 0.647, "formation_energy_eV_per_atom": -1.873, "structure_is_from": "our own calculations"}, {"formula": "ZnSO4", "space_group": "Pnma", "share_of_atoms": 0.353, "formation_energy_eV_per_atom": -1.566, "structure_is_from": "the Materials Project"}], "energy_above_that_mixture_meV_per_atom": -16}, "structure": {"cell": {"a": 8.233, "c": 23.544}, "sites": [["Zn", "6a", 0, 0, 0.0058], ["Ti", "6a", 0, 0, 0.2018], ["S", "18b", -0.0035, 0.2861, 0.1033], ["O", "18b", 0.0785, 0.2272, 0.0591], ["O", "18b", 0.0653, 0.2146, 0.7492], ["O", "18b", 0.1208, 0.4772, 0.1209], ["O", "18b", 0.1785, 0.4498, 0.8199]], "relaxed_in": "r²SCAN", "before_relaxation": {"source": "a calculated one from the Materials Project", "space_group": "R3c", "cell": {"a": 8.623, "c": 22.304}, "sites": [["Zn", "6a", 0, 0, 0], ["Ti", "6a", 0, 0, 0.2108], ["S", "18b", 0.0007, 0.2889, 0.1033], ["O", "18b", 0.0288, 0.2105, 0.0496], ["O", "18b", 0.0321, 0.1968, 0.7616], ["O", "18b", 0.1507, 0.4675, 0.1131], ["O", "18b", 0.1629, 0.4612, 0.8242]]}}, "notes_on_the_results": {"notes": ["DFT reaches this structure both by itself and after a learned potential has taken the relaxation's first steps. No distortion of lower symmetry was looked for, except any that an order of spins or orbitals brings, so the crystal may be unstable against one.", "The crystal's relaxation moved far from the starting structure.", "Through its 6 O, Zn shares corners with 6 S. Through its 6 O, Ti shares corners with 6 S. Through its 4 O, S shares corners with 2 Zn and 2 Ti.", "The formation energy is relative to hcp Zn, ω-Ti (lower in r²SCAN than its usual form), orthorhombic S₈ and O₂ molecules.", "No moments survive from a start with parallel spins.", "The band gap is indirect, from a point near k = (0.43, 0, 0.47) to the zone-boundary point k = (0, 0.5, 1). The least direct gap lies at a point near k = (0, 0.33, 0.67). Here k is in the reciprocal axes of the conventional cell."]}, "run_times": {"relaxation_and_ground_state": ["The learned potential PET-MAD, first guess at the structure, which DFT may not use (34 atoms): 20 s on 4 vCPUs (AMD EPYC).", "r²SCAN single point, 2 runs (34 atoms, 25 k-points, spin-polarised): 41 s each on 4 vCPUs (AMD EPYC).", "r²SCAN single point (34 atoms, 108 k-points): 16 s on 16 vCPUs (AMD EPYC).", "r²SCAN relaxation, 2 runs (34 atoms): 11 s (25 k-points, 6 steps) and 25 s (16 k-points, 10 steps) on 16 vCPUs (AMD EPYC).", "r²SCAN single point with band energies, 2 runs (34 atoms, 25 k-points): 22 s (bands at 34 k-points) and 24 s (bands at 36 k-points) on 16 vCPUs (AMD EPYC).", "Together these used 33 vCPU-minutes."]}}